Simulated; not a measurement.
{"formula": "CaMg2BiP", "space_group": "P3m1", "property": "Raman spectrum", "method": {"name": "harmonic modes at Γ, from force constants by displacements in r²SCAN+rVV10, and Born charges and Raman tensors by perturbation theory in r²SCAN, with Placzek's formula for a powder's areas at 532 nm and 300 K, off resonance", "program": "The DFT code, with our own scripts for the modes, their symmetries and their areas", "known_error": "In our tests on 40 insulators, half of 110 measured Raman lines were met within 1.4%, and nine in ten within 7%; the line of largest area was the one that is measured strongest in 8 of 10 crystals (whose spectra we took from memory), and no efficiency was set against a measured one."}, "notes": ["Strongest means of largest area. Widths aren't calculated, and a narrow line may stand taller.", "Only a few kinds of bond are examined in naming a mode's motion, so it may also stretch others.", "The vibrations are calculated without spin–orbit coupling, which can shift them with such heavy atoms.", "Stability away from Γ wasn't calculated.", "The remaining notes are on the crystal's structure and ground state.", "Without spin–orbit coupling, the gap in r²SCAN+rVV10 of a compound of Pb, Bi or Po can be far wider than the real one, as it is in PbTe and Bi₂Te₃.", "With spin–orbit coupling a gap in r²SCAN+rVV10 is usually too narrow, so it needn't be nearer the real one than the gap without."], "caution": "Some of these results are doubtful; see the notes after them.", "structure": {"cell": {"a": 4.475, "c": 7.311}, "sites": [["Ca", "1a", 0, 0, 0], ["Mg", "1b", "1/3", "2/3", 0.3309], ["Mg", "1c", "2/3", "1/3", 0.5899], ["Bi", "1b", "1/3", "2/3", 0.7403], ["P", "1c", "2/3", "1/3", 0.2336]], "relaxed_in": "r²SCAN+rVV10", "starting_structure": "a calculated one from the Open Quantum Materials Database"}, "values": {"lines_allowed_by_symmetry": 8, "strongest_line_cm-1": 239, "strongest_line_percent_of_area": 41, "strongest_line_efficiency_1e-9_per_cm_per_sr": 2000, "total_efficiency_1e-9_per_cm_per_sr": 5000, "lines": [{"frequency_cm-1": 106, "symmetry": "E", "area_percent_of_strongest": 39, "kinetic_energy_and_motion": "P 33%, Bi 29%, Mg 23%"}, {"frequency_cm-1": 144, "symmetry": "A1", "area_percent_of_strongest": 37, "kinetic_energy_and_motion": "Ca 35%, Bi 35%, Mg 21%"}, {"frequency_cm-1": 154, "symmetry": "E", "area_percent_of_strongest": 8, "kinetic_energy_and_motion": "Ca 72%"}, {"frequency_cm-1": 204, "symmetry": "A1", "area_percent_of_strongest": 57, "kinetic_energy_and_motion": "P 48%, Ca 28%, Mg 22%"}, {"frequency_cm-1": 239, "symmetry": "A1", "area_percent_of_strongest": 100, "kinetic_energy_and_motion": "Mg 79%, Ca 20%"}, {"frequency_cm-1": 251, "symmetry": "E", "area_percent_of_strongest": 1, "kinetic_energy_and_motion": "Mg 70%, P 25%; stretches Mg–P"}, {"frequency_cm-1": 263, "symmetry": "E", "area_percent_of_strongest": 1, "kinetic_energy_and_motion": "Mg 79%, P 18%; stretches Mg–P"}, {"frequency_cm-1": 299, "symmetry": "A1", "area_percent_of_strongest": 4, "kinetic_energy_and_motion": "Mg 63%, P 33%; stretches Mg–P"}], "optical_modes_by_where_symmetry_allows_them": {"Raman and infrared": "4A1 + 4E"}, "mean_electronic_permittivity": 8.89}, "ground_state": {"method": "r²SCAN+rVV10", "program": "dft", "energy_above_hull_meV_per_atom": 65, "magnetic_order": "none"}, "notes_on_the_results": {"notes": ["In the vibration at 239 cm⁻¹, with the largest move of an atom taken as 0.1 Å, the first-order changes of length include −0.02 to +0.05 Å for Mg–P (2.60 to 2.68 Å long, and changing most at 2.60), −0.01 to +0.10 Å for Mg–Bi (2.81 to 2.99 Å long, and changing most at 2.99), −0.03 Å for Ca–P (3.10 Å long) and +0.02 Å for Ca–Bi (3.21 Å long).", "For the three strongest lines, the sites with at least 15% of the kinetic energy are: Mg1 (69%) and Ca (20%) in the A1 line at 239 cm⁻¹; P (48%), Ca (28%) and Mg2 (19%) in the A1 line at 204 cm⁻¹; P (33%), Bi (29%), Mg1 (23%) and Ca (16%) in the E line at 106 cm⁻¹. An element's sites are numbered in the structure's order.", "With a least direct gap of only 1.21 eV in r²SCAN+rVV10, the Raman strengths are rough, and in our test a gap of 1.2 eV gave ZnO the wrong strongest line. They grow fast as a gap narrows, so any error in the gap shows in them, and a laser of 2.33 eV that is near the real gap, or above it, gives other strengths, by resonance.", "Polar modes are given at their transverse frequencies, with only the Raman area that is scattered within about 15 cm⁻¹ of those. Their longitudinal and oblique waves scatter at other frequencies, up to 333 cm⁻¹, and are left out of the lines, the total and the shares."]}, "run_times": {"this_property": ["r²SCAN+rVV10 finite-difference Γ-point phonons with their ground state (5 atoms, 240 k-points): 22 s on 16 vCPUs (AMD EPYC).", "r²SCAN DFPT permittivity and Born charges with their ground state (5 atoms, 240 k-points, 648-point k-mesh for the density and further k-points of its own for the field's response): 27 s on 16 vCPUs (AMD EPYC).", "r²SCAN DFPT Raman tensors and χ⁽²⁾ with their ground state (5 atoms, 100 k-points, 847-point k-mesh for the density and further k-points of its own for the field's response): 3.6 min on 16 vCPUs (AMD EPYC).", "Together these used 71 vCPU-minutes."]}}